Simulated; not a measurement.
{"formula": "Pt2AuIn4", "space_group": "R-3m", "property": "plasma frequency and Fermi velocity", "method": {"name": "r²SCAN", "program": "The DFT code and BoltzTraP2 26.3.1", "known_error": "In our tests on 28 metals, its plasma frequencies missed the measured ones by 13% in the median and were mostly too high, most of all in the magnets Fe and FeSn, at 1.7 and 2.6 times the measured."}, "notes": ["BoltzTraP2 interpolated the bands from 1008 irreducible k-points. The sums over the Fermi surface are at 300 K, without spin–orbit coupling. The plasma frequency is Drude's, unscreened. All electrons are taken to have one mean free path λ, which isn't calculated. Correlations that make electrons heavier are left out."], "structure": {"cell": {"a": 4.301, "c": 28.457}, "sites": [["Pt", "6c", 0, 0, 0.0976], ["Au", "3a", 0, 0, 0], ["In", "6c", 0, 0, 0.1974], ["In", "6c", 0, 0, 0.386]], "relaxed_in": "r²SCAN", "starting_structure": "a calculated one from the Alexandria database"}, "values": {"plasma_frequency_eV": 6.38, "rms_fermi_velocity_1e5_m_per_s": 9.12, "resistivity_times_mean_free_path_1e-16_ohm_m2": 11.7, "lowest_plasma_frequency_eV": 5.52, "highest_plasma_frequency_eV": 6.77, "resistivity_times_mean_free_path_along_best_axis_1e-16_ohm_m2": 10.9, "resistivity_times_mean_free_path_along_worst_axis_1e-16_ohm_m2": 13.8}, "ground_state": {"method": "r²SCAN", "program": "dft", "energy_above_hull_meV_per_atom": 32, "magnetic_order": "none"}, "notes_on_the_results": {"notes": ["The plasma frequency is 6.77 eV in the ab plane and 5.52 along c, with a root mean square of 6.38. On their own k-mesh, these sums have 0.41 states per eV and atom at the Fermi level.", "The resistivity times λ is 10.9 × 10⁻¹⁶ Ω m² in the ab plane and 13.8 along c, with a harmonic mean of 11.7."]}, "run_times": {"this_property": ["r²SCAN single point with band energies, 2 runs (7 atoms, 392 k-points): 20 s (bands at 66 k-points) and 27 s (bands at 144 k-points) on 4 vCPUs (AMD EPYC).", "r²SCAN single point with band energies, 5 runs (7 atoms, 392 k-points): from 11 s (bands at 438 k-points) to 18 s (bands at 1,008 k-points) on 16 vCPUs (AMD EPYC), summing to 70 s.", "BoltzTraP2, band interpolation and Boltzmann transport, 4 runs (7 atoms, 5 bands): from 11 s (66 irreducible k-points) to 15 s (438 irreducible k-points) on 4 vCPUs (AMD EPYC), summing to 50 s.", "Together these used 25 vCPU-minutes."]}}